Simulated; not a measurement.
{"formula": "Y2PtAuIn4", "space_group": "Amm2", "property": "orbital make-up of the electronic states", "method": {"name": "r²SCAN, with Löwdin's projections of the states", "program": "our DFT code", "known_error": "In our tests on 61 crystals, our DFT code and VASP agreed within 0.05 eV on a centre and 1 point on a share nine times in ten, but another choice of orbitals often changes a share by 10 to 60% of itself, and typically moves a centre by 0.1 eV, or by 0.3 for an early metal's d and 0.7 for a metal's p."}, "notes": ["Our DFT code projects the states on free atoms' orbitals, made orthogonal by Löwdin's method, and our own script averages over energy, so counts and shares are approximate.", "A shell's centre is the mean energy of the middle 80% of its filled states, over all its element's atoms, and its marks are the means around their 10% and 90% points. Its count includes its share of the bonds, so a formally empty shell has one too.", "Energies are from the Fermi level, and states are counted down to −12 eV, or −17 for Y 4d, In 5s and In 5p. A shell may have gaps between its marks, so its centre is a mean and needn't be a level. Weight in a distant band can pull a mark far out, and the centre too.", "Densities of states are of both spins, and are converged to about 5%, except beside narrow peaks and in dips. Those at the Fermi level are averaged over about 0.1 eV, so beside a steep edge they take in its tail.", "The rest of the states lies in shells that aren't named, such as most elements' outer s, or in no orbital, as between the atoms. Most metals' empty p shells aren't projected on, so their neighbours' counts and shares take in part of that weight.", "The d shell of Y is wide enough to take in part of the neighbours' states, so its weight in the filled states and at the Fermi level can be too high.", "These states are calculated without spin–orbit coupling, which would split Au 5d, In 5p and Pt 5d."], "values": {"filled_shells": {"Y 4d": {"electrons_per_atom": 2.1, "centre_eV": -2.49, "lower_mark_eV": -6.6, "upper_mark_eV": -0.4}, "Pt 5d": {"electrons_per_atom": 9.0, "centre_eV": -3.6, "lower_mark_eV": -4.7, "upper_mark_eV": -2.3}, "Au 5d": {"electrons_per_atom": 9.5, "centre_eV": -5.48, "lower_mark_eV": -6.4, "upper_mark_eV": -4.3}, "In 5s": {"electrons_per_atom": 1.1, "centre_eV": -6.36, "lower_mark_eV": -8.9, "upper_mark_eV": -2.2}, "In 5p": {"electrons_per_atom": 2.3, "centre_eV": -3.26, "lower_mark_eV": -7.2, "upper_mark_eV": -0.8}}, "states_at_the_fermi_level_per_eV_per_atom": 0.25, "mean_states_per_eV_per_atom_in_ranges_from_the_fermi_level": {"−1.5 to 0 eV": 0.45, "−0.3 to 0 eV": 0.27, "0 to 0.3 eV": 0.23, "0 to 1.5 eV": 0.47}, "shares_at_the_fermi_level_percent": {"Y 4d": 46, "In 5p": 35, "Pt 5d": 6, "In 5s": 3, "Au 5d": 3, "the rest": 7}, "states_at_the_fermi_level_per_eV_per_atom_of_its_element": {"Y 4d": 0.47, "Pt 5d": 0.13, "Au 5d": 0.054, "In 5s": 0.017, "In 5p": 0.18}}, "structure": {"cell": {"a": 7.411, "b": 4.524, "c": 10.651}, "sites": [["Y", "2a", 0, 0, 0], ["Y", "2b", 0.5, 0, 0.1534], ["Pt", "2a", 0, 0, 0.2847], ["Au", "2b", 0.5, 0, 0.8665], ["In", "4c", 0.1976, 0, 0.7095], ["In", "4c", 0.2953, 0, 0.4419]], "relaxed_in": "r²SCAN", "starting_structure": "a calculated one from the Open Quantum Materials Database"}, "ground_state": {"method": "r²SCAN", "program": "our DFT code", "energy_above_hull_meV_per_atom": 23, "magnetic_order": "none"}, "notes_on_the_results": {"notes": ["Within 1.5 eV of the Fermi level the density of states, per eV and atom and averaged over about 0.1 eV, is highest (0.79) at +1.35 eV. Within 1.5 eV of the Fermi level it is lowest (0.23) at +0.20 eV."]}, "run_times": {"this_property": ["Our DFT code, r²SCAN single point with density of states (8 atoms, 405 k-points, 2,304-point k-mesh for the density of states): 42 s on 16 vCPUs (AMD EPYC)."]}}